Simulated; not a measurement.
{"material": "amorphous SiO₂/largely crystalline HfO₂ with an oxide layer of 75% Ge and 25% Al", "family": "dipole layers between amorphous silica and largely crystalline hafnia", "design": {"dopant": "Ge", "codopant": "Al", "share": 25}, "added_cations_1e14_per_cm2": {"Al": 1.81, "Ge": 5.44}, "method": "Learned potentials made this structure. NEP89 quenched the two films, and PET-MAD relaxed them, and then, with every mass set to 25 u, melted the middle of the stack at 5000 K, held it at 3200 K for 4.5 ps, cooled it to 1400 K in 9 ps and then to 100 K, and relaxed it. r²SCAN at 500 eV (PAW, Γ point, dipole correction) then relaxed it for up to 12 steps, towards 0.12 eV/Å. Atoms tagged 0 stayed where the potentials put them, and those tagged 2 moved as one body. The undoped stacks' and crystalline oxides' values were calculated beforehand in the DFT code, with the same PAW files. A threshold shift is the vacuum step of a blank, which is the same stack with a layer of HfO₂, less this stack's.", "check_against_measurements": "This method missed its check: for six elements, differences between mean shifts were 0.32 V off, where 0.25 was allowed and predicting no change gives 0.44. That supports a large change's direction, and not its size. The other quantities are unchecked. Measured with Al alone, in other stacks: +40 mV for each 10¹⁴/cm² (Suarez-Segovia et al., IEEE Electron Device Letters), and +0.12 V for 0.56 nm of its oxide (Zheng et al., IEEE Transactions on Electron Devices, 2022). No measured shift was compared for Ge.", "limits": "There is no silicon channel, gate metal or fixed charge, and the layer was put at the interface by hand. The potentials have no explicit long-range electrostatics. PET-MAD's energies favour large dipoles more than r²SCAN's do, so it probably exaggerates differences between layers. The slab's free faces can set its gap. The melt's height is fixed by an assumed volume for each oxide, which the added thickness mostly repeats.", "note": "This is one small glass. Its step scatters from glass to glass by 0.6 to 1.2 V, depending on the layer, so only the mean of many is a prediction. A state's shares are as the DFT code divides it among the atoms, and another division would give other shares.", "zero_of_the_shifts": "The blank only adds HfO₂ to HfO₂, which should shift nothing, yet its vacuum step lies 0.26 ± 0.05 V from that of the stack with no layer, for an unknown cause. So the zero of these shifts is unsure by about that much, and those from the blank were mostly more negative than the measured ones.", "threshold_shift_of_all_cells_V": {"mean": 0.017, "standard_error": 0.077, "cells": 126, "mean_from_the_stack_with_no_layer": 0.277}, "r2SCAN": {"vacuum_step_hafnia_less_silica_eV": -0.371, "slab_gap_eV": 3.168, "highest_filled_state_shares": {"O": 0.96, "Si": 0.0, "Hf": 0.04, "Ge": 0.0, "Al": 0.0}, "lowest_empty_state_shares": {"O": 0.6, "Si": 0.02, "Hf": 0.08, "Ge": 0.29, "Al": 0.0}, "threshold_shift_V": -1.122, "largest_force_left_eV_per_angstrom": 0.111, "dopants": {"Al": {"effective_coordination_number": 4.14, "oxygen_bond_angstrom": 1.788, "share_of_its_oxygens_on_Si": 0.0, "share_of_its_oxygens_on_Hf": 0.88}, "Ge": {"effective_coordination_number": 4.0, "oxygen_bond_angstrom": 1.763, "share_of_its_oxygens_on_Si": 0.25, "share_of_its_oxygens_on_Hf": 0.6}}, "Si_O_Si_bridges": 43, "oxygens_on_one_Si": 10, "O_O_bonds": 0}, "HSE06_on_that_structure": {"vacuum_step_hafnia_less_silica_eV": -0.409, "slab_gap_eV": 4.232}, "structure_from_the_learned_potentials": {"cell_angstrom": [10.5, 10.5, 29.0], "elements": "O Si Si O O Si Si O O Si O O Si O O O O O Si O O O O O O O O O Si O O Si O O O Si Si O O O Si O O O Si O O Si O O Si Si Si O Si O O O O Si O O Si Si Si O Si Si O O O O Hf Hf O Hf Hf O O O Hf Hf O O O O O O O O O O Hf O O O Hf Hf Hf O O O O O O Hf O Hf O O O O O O O O O Hf Hf Hf O O O Hf O O O Hf O O Hf Hf Hf O O Hf O O Hf O O Hf O Hf Ge O O O O O O Ge Ge Ge O O O Ge O Al O Al O O O Ge O", "tags": "10001011111010010011000010101010111011110000100001011100011010100010011012111211221212221212222112122111222112121122222121111112121121222211112211111111111111111111111", "positions_angstrom": [[10.336, 0.233, 9.963], [2.773, 7.508, 6.196], [5.548, 6.995, 7.0], [3.584, 1.217, 7.942], [2.179, 1.164, 10.199], [3.217, 6.475, 8.707], [10.291, 4.522, 10.56], [8.966, 7.567, 14.428], [4.656, 0.732, 10.363], [4.712, 0.303, 11.92], [8.339, 2.463, 9.341], [2.497, 7.604, 7.796], [0.685, 1.432, 10.718], [8.548, 8.969, 6.038], [0.393, 4.509, 6.775], [0.583, 5.729, 11.342], [6.854, 7.806, 7.512], [10.115, 5.268, 9.138], [3.562, 1.575, 9.518], [3.544, 9.76, 12.282], [9.142, 8.653, 8.609], [6.147, 5.694, 6.239], [2.276, 0.732, 5.809], [8.913, 0.657, 7.576], [0.452, 3.038, 10.381], [10.33, 0.14, 5.431], [0.504, 1.274, 12.319], [8.212, 4.478, 7.482], [9.652, 10.298, 16.077], [4.796, 1.503, 5.659], [8.842, 4.167, 11.268], [2.027, 4.667, 6.729], [2.796, 6.73, 10.232], [8.482, 9.413, 12.257], [3.883, 3.138, 9.784], [0.05, 9.358, 9.029], [5.264, 3.96, 9.702], [4.711, 1.513, 13.006], [6.17, 10.13, 12.077], [1.825, 7.789, 12.399], [6.69, 4.342, 6.94], [7.545, 0.778, 5.315], [4.416, 7.71, 6.044], [2.776, 3.269, 6.319], [7.598, 0.057, 11.445], [5.593, 3.934, 8.082], [2.401, 5.958, 5.761], [9.656, 5.201, 7.591], [9.346, 6.672, 6.98], [8.042, 1.598, 11.825], [8.824, 0.057, 6.044], [4.722, 5.78, 11.987], [1.395, 7.123, 10.983], [0.696, 8.23, 10.025], [1.202, 10.078, 6.136], [2.55, 5.073, 8.217], [4.798, 6.534, 8.361], [5.987, 5.325, 12.928], [5.122, 5.395, 10.469], [6.364, 1.635, 6.072], [6.349, 3.239, 10.666], [6.475, 1.238, 7.654], [7.908, 2.909, 10.85], [3.366, 1.736, 6.426], [7.773, 1.135, 8.638], [0.888, 9.844, 7.727], [3.257, 8.318, 12.973], [8.456, 7.984, 7.304], [6.737, 3.186, 5.827], [4.429, 7.311, 12.432], [7.495, 0.041, 9.826], [1.851, 8.677, 5.543], [3.388, 6.804, 16.379], [4.657, 2.104, 23.259], [6.571, 4.589, 19.945], [8.13, 3.325, 19.593], [0.858, 2.593, 19.81], [2.906, 0.956, 23.683], [7.181, 1.852, 18.384], [6.948, 9.837, 17.329], [2.904, 10.022, 22.156], [6.409, 10.02, 22.154], [9.876, 4.45, 19.941], [4.657, 3.357, 21.677], [6.145, 7.306, 19.436], [6.409, 8.647, 23.624], [9.907, 8.646, 23.635], [8.168, 8.609, 21.672], [1.427, 3.658, 13.884], [2.905, 6.208, 23.684], [6.68, 9.984, 20.034], [4.657, 0.632, 21.868], [9.904, 4.766, 22.16], [8.156, 5.885, 21.864], [6.408, 0.955, 23.682], [3.021, 9.219, 19.892], [8.383, 0.13, 19.043], [4.656, 7.355, 23.256], [1.273, 8.88, 19.027], [1.149, 8.609, 21.672], [8.159, 3.359, 21.675], [9.445, 1.751, 19.779], [1.972, 0.149, 17.763], [2.491, 1.609, 19.951], [1.156, 0.636, 21.867], [2.903, 4.768, 22.162], [4.655, 5.882, 21.869], [0.423, 5.286, 18.257], [4.621, 5.333, 17.86], [6.408, 3.397, 23.63], [2.429, 4.421, 19.765], [8.159, 0.636, 21.864], [2.55, 1.396, 14.895], [10.041, 5.935, 16.594], [1.156, 3.358, 21.68], [2.902, 8.648, 23.624], [6.406, 6.207, 23.683], [8.159, 2.102, 23.258], [6.406, 4.769, 22.159], [5.019, 8.958, 19.495], [4.658, 8.607, 21.672], [0.768, 7.014, 19.099], [2.151, 8.243, 17.05], [4.49, 1.879, 14.888], [4.313, 3.97, 14.77], [2.259, 5.304, 17.238], [5.311, 6.457, 15.552], [8.158, 7.355, 23.255], [4.467, 0.251, 16.11], [9.902, 3.395, 23.634], [0.657, 1.882, 14.172], [8.064, 2.843, 16.337], [1.153, 7.356, 23.257], [8.094, 4.339, 17.811], [9.903, 6.203, 23.684], [9.907, 10.017, 22.158], [9.906, 0.952, 23.685], [1.154, 5.883, 21.868], [2.54, 10.006, 15.941], [3.424, 4.85, 12.311], [2.569, 6.15, 14.701], [6.475, 5.78, 18.365], [2.906, 3.397, 23.635], [1.156, 2.102, 23.262], [6.303, 8.447, 16.386], [9.536, 2.527, 15.094], [6.314, 1.887, 15.94], [10.034, 9.723, 19.712], [3.742, 2.654, 17.609], [0.577, 0.02, 15.322], [9.742, 8.834, 16.846], [9.163, 7.3, 16.153], [5.826, 5.084, 14.636], [8.045, 8.992, 13.905], [7.207, 4.309, 15.259], [7.519, 7.172, 16.91], [4.759, 0.338, 18.618], [3.276, 4.21, 18.255], [3.231, 8.595, 14.588], [3.234, 1.156, 18.505], [6.446, 8.748, 14.648], [5.89, 0.812, 17.348], [4.822, 8.202, 17.306], [9.2, 0.856, 17.194], [0.759, 3.286, 17.993], [2.775, 4.669, 13.901], [8.586, 10.346, 14.861]]}, "structure_after_r2SCAN": {"cell_angstrom": [10.5, 10.5, 29.0], "elements": "O Si Si O O Si Si O O Si O O Si O O O O O Si O O O O O O O O O Si O O Si O O O Si Si O O O Si O O O Si O O Si O O Si Si Si O Si O O O O Si O O Si Si Si O Si Si O O O O Hf Hf O Hf Hf O O O Hf Hf O O O O O O O O O O Hf O O O Hf Hf Hf O O O O O O Hf O Hf O O O O O O O O O Hf Hf Hf O O O Hf O O O Hf O O Hf Hf Hf O O Hf O O Hf O O Hf O Hf Ge O O O O O O Ge Ge Ge O O O Ge O Al O Al O O O Ge O", "tags": "10001011111010010011000010101010111011110000100001011100011010100010011012111211221212221212222112122111222112121122222121111112121121222211112211111111111111111111111", "positions_angstrom": [[10.292, 0.236, 9.92], [2.773, 7.508, 6.196], [5.548, 6.995, 7.0], [3.584, 1.217, 7.942], [2.133, 1.16, 10.113], [3.217, 6.475, 8.707], [10.282, 4.529, 10.567], [8.918, 7.37, 14.105], [4.594, 0.71, 10.424], [4.702, 0.345, 12.003], [8.36, 2.464, 9.318], [2.497, 7.604, 7.796], [0.662, 1.412, 10.679], [8.548, 8.969, 6.038], [0.393, 4.509, 6.775], [0.588, 5.73, 11.338], [6.854, 7.806, 7.512], [10.115, 5.268, 9.138], [3.555, 1.556, 9.523], [3.632, 9.697, 12.364], [9.142, 8.653, 8.609], [6.147, 5.694, 6.239], [2.276, 0.732, 5.809], [8.913, 0.657, 7.576], [0.419, 3.029, 10.414], [10.33, 0.14, 5.431], [0.528, 1.142, 12.257], [8.212, 4.478, 7.482], [9.636, 10.027, 15.815], [4.796, 1.503, 5.659], [8.818, 4.188, 11.247], [2.027, 4.667, 6.729], [2.802, 6.712, 10.228], [8.429, 9.291, 12.036], [3.889, 3.116, 9.78], [0.05, 9.358, 9.029], [5.28, 3.916, 9.698], [4.586, 1.55, 13.071], [6.202, 10.273, 12.15], [1.861, 7.793, 12.366], [6.69, 4.342, 6.94], [7.545, 0.778, 5.315], [4.416, 7.71, 6.044], [2.776, 3.269, 6.319], [7.6, 0.063, 11.407], [5.593, 3.934, 8.082], [2.401, 5.958, 5.761], [9.656, 5.201, 7.591], [9.346, 6.672, 6.98], [8.125, 1.582, 11.786], [8.824, 0.057, 6.044], [4.775, 5.676, 11.976], [1.404, 7.12, 10.971], [0.71, 8.233, 10.016], [1.202, 10.078, 6.136], [2.55, 5.073, 8.217], [4.798, 6.534, 8.361], [6.015, 5.16, 12.929], [5.194, 5.359, 10.449], [6.364, 1.635, 6.072], [6.355, 3.158, 10.648], [6.475, 1.238, 7.654], [7.93, 2.897, 10.83], [3.366, 1.736, 6.426], [7.773, 1.135, 8.638], [0.888, 9.844, 7.727], [3.314, 8.226, 12.959], [8.456, 7.984, 7.304], [6.737, 3.186, 5.827], [4.466, 7.205, 12.408], [7.434, 0.054, 9.799], [1.851, 8.677, 5.543], [3.306, 6.712, 16.186], [4.896, 1.754, 23.028], [6.809, 4.268, 19.699], [8.371, 3.001, 19.412], [1.12, 2.319, 19.566], [3.145, 0.605, 23.452], [7.344, 1.6, 18.173], [6.982, 9.482, 17.069], [3.142, 9.671, 21.925], [6.648, 9.67, 21.923], [10.122, 4.099, 19.743], [4.895, 3.007, 21.447], [6.286, 6.983, 19.067], [6.648, 8.297, 23.393], [10.146, 8.296, 23.405], [8.406, 8.259, 21.442], [1.431, 3.486, 13.708], [3.143, 5.858, 23.454], [6.909, 9.655, 19.793], [4.896, 0.282, 21.638], [10.143, 4.416, 21.929], [8.395, 5.535, 21.634], [6.646, 0.605, 23.452], [3.219, 8.865, 19.667], [8.566, -0.174, 18.829], [4.895, 7.004, 23.025], [1.394, 8.48, 18.97], [1.387, 8.258, 21.442], [8.398, 3.009, 21.445], [9.694, 1.433, 19.505], [2.053, -0.04, 17.692], [2.764, 1.372, 19.778], [1.394, 0.286, 21.636], [3.142, 4.418, 21.932], [4.894, 5.532, 21.639], [0.358, 4.971, 17.927], [4.803, 4.987, 17.598], [6.647, 3.046, 23.4], [2.712, 4.095, 19.588], [8.397, 0.285, 21.633], [2.496, 1.278, 14.913], [10.147, 5.736, 16.206], [1.394, 3.007, 21.449], [3.141, 8.298, 23.393], [6.645, 5.857, 23.452], [8.397, 1.752, 23.027], [6.645, 4.418, 21.929], [5.205, 8.664, 19.247], [4.896, 8.257, 21.442], [0.74, 6.654, 18.859], [2.068, 8.073, 16.938], [4.413, 1.837, 15.014], [4.231, 3.938, 14.751], [2.34, 5.164, 17.103], [5.245, 6.456, 15.336], [8.397, 7.004, 23.025], [4.44, 0.08, 16.02], [10.141, 3.044, 23.403], [0.667, 1.73, 14.1], [8.101, 2.57, 16.226], [1.392, 7.005, 23.026], [8.544, 4.059, 17.645], [10.142, 5.853, 23.454], [10.145, 9.666, 21.927], [10.145, 0.601, 23.454], [1.393, 5.533, 21.638], [2.501, 9.87, 15.867], [3.464, 4.748, 12.222], [2.443, 6.038, 14.528], [6.651, 5.41, 18.101], [3.145, 3.047, 23.404], [1.394, 1.751, 23.031], [6.248, 8.089, 16.131], [9.51, 2.402, 14.923], [6.368, 1.621, 15.767], [10.178, 9.395, 19.528], [3.831, 2.409, 17.294], [0.581, -0.213, 15.125], [9.674, 8.568, 16.555], [9.158, 7.038, 15.814], [5.773, 4.959, 14.636], [7.993, 8.818, 13.673], [7.01, 4.206, 15.54], [7.534, 6.839, 16.583], [4.955, 0.11, 18.479], [3.378, 3.989, 17.996], [3.254, 8.401, 14.582], [3.434, 0.906, 18.308], [6.42, 8.579, 14.426], [6.008, 0.478, 17.125], [4.773, 8.031, 17.139], [9.246, 0.593, 16.947], [1.039, 3.065, 17.742], [2.73, 4.556, 13.772], [8.6, 10.172, 14.591]]}, "run_times": ["melt and quench of 2 cells with the learned potential PET-MAD, 64 runs (167 atoms): 1,915 to 5,042 s each on 4 vCPUs (AMD EPYC, Intel Xeon).", "r²SCAN relaxation, 128 runs (167 atoms): 102 to 1,306 s each on 16 vCPUs (AMD EPYC, Intel Xeon).", "HSE06 single point, 4 runs (167 atoms): 376 to 426 s each on 16 vCPUs (AMD EPYC)."]}